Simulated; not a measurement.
{"formula": "NiRhP", "space_group": "P-62m", "property": "phonon-limited electrical resistivity", "method": {"name": "An attempt at harmonic phonons and their coupling to the electrons by linear response in r²SCAN, without spin–orbit coupling", "program": "dft", "known_error": "In our tests, several metals that have been made had an imaginary phonon in PBEsol, and of the 48 that didn't, three had one in r²SCAN."}, "notes": ["The remaining notes are on the crystal's structure and ground state.", "A real form can lie above another if it is made at high pressure or temperature. DFT can also misrank two forms, as r²SCAN puts rutile above anatase, and hcp Co above bcc."], "caution": "The crystal's structure or ground state is in some doubt; see the notes after the results.", "values": {"resistivity_300K_microohm_cm": null}, "structure": {"cell": {"a": 5.925, "c": 3.502}, "sites": [["Ni", "3f", 0.2589, 0, 0], ["Rh", "3g", 0.6101, 0, 0.5], ["P", "1b", 0, 0, 0.5], ["P", "2c", "1/3", "2/3", 0]], "relaxed_in": "r²SCAN", "starting_structure": "a calculated one from the Materials Project"}, "ground_state": {"method": "r²SCAN", "program": "dft", "energy_above_hull_meV_per_atom": 71, "magnetic_order": "none"}, "notes_on_the_results": {"notes": ["No value is given. In r²SCAN it has an imaginary harmonic phonon, of 3.4i meV at q = (0.5, 0, 0) in the reciprocal axes of the cell that is given. The crystal may distort, or be held by its atoms' own motion, or the functional may be wrong. A mode this small can also come from too few k-points. In that phonon, Rh has 77% of the atoms' mean square displacement and Ni 19%. That displacement is 100% in the plane of a and b. Of the mean square motion between Rh and its nearest neighbours (P), 40% is along the bonds and the rest across them.", "The remaining notes are on the crystal's structure and ground state.", "The crystal lies 71 meV per atom above another structure of this formula, one from the Materials Project in space group P4/nmm."]}, "run_times": {"this_property": ["r²SCAN single point, 2 runs (9 atoms): 7 s (112 k-points) and 14 s (1,134 k-points) on 4 vCPUs (Intel Xeon).", "r²SCAN relaxation (9 atoms, 539 k-points, 2 steps): 18 s on 4 vCPUs (Intel Xeon).", "r²SCAN DFPT electron–phonon coupling with its ground state, Boltzmann resistivity and Eliashberg equations, stopped early after an imaginary phonon (9 atoms, 432 k-points, 16-point q-mesh): 3.1 min on 60 vCPUs (Intel Xeon).", "Together these used 3.2 vCPU-hours."]}}